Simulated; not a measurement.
{"formula": "Na2Pt3O8", "space_group": "C2/m", "property": "magnetocrystalline anisotropy and orbital moments", "method": {"name": "r²SCAN with spin–orbit coupling, by second variation with a local stand-in for r²SCAN's exchange–correlation kernel in the spins' response", "program": "dft", "known_error": "Our tests hardly cover such a crystal, and so don't give its error."}, "notes": ["These values belong to the calculated collinear order, which may well not be the real one, and another order would have others.", "Orbital moments are means over a site's atoms, within atomic spheres, in second variation, and positive where parallel to the atom's spin.", "With so heavy an element, second variation can be a third off a self-consistent result.", "With 4d and 5d ions we have set three insulators against measurements, whose sizes are uncertain by a factor of two or three. For SrRu₂O₆ and NaOsO₃ r²SCAN gave the measured easy axis, but a smaller size, by up to about five times, or fifteen with canting left out. For (NH₄)₂ReF₆, with rubidium standing in for its ammonium, it gave about twice the size that a powder's susceptibility suggests, and the other sign.", "The finest k-mesh has 1,728 points, with 101 empty bands and a smearing of 0.1 eV.", "The anisotropy is for 0 K, and includes the dipolar energy. We haven't tested the orbital moments against measurements.", "An element's sites are numbered as they come in the structure.", "The remaining notes are on the crystal's structure and ground state.", "The ground state's two gaps alone don't show whether spin–orbit coupling has inverted the bands.", "r²SCAN can choose the wrong magnetic order, or give one to a crystal that really has none."], "caution": "Some of these results are doubtful; see the notes after them.", "values": {"anisotropy_constant_MJ_per_m3": 14.6, "anisotropy_energy_meV_per_magnetic_atom": 5.2, "easy_axis": "[0.29 0 1]", "hard_axis": "[4 0 −3]", "direction_is_clear_of_the_known_error": null, "spin_magnetisation_T": 0.14, "orbital_moments_μB": {"spins along [0.29 0 1]": {"Pt1": 0.0, "Pt2": 0.121, "O2": 0.003, "O3": 0.033}, "spins along b": {"Pt1": 0.093, "Pt2": 0.041, "O2": 0.026, "O3": 0.013}}}, "structure": {"cell": {"a": 11.172, "b": 6.182, "c": 5.235, "beta": 109.51}, "sites": [["Na", "4i", 0.2791, 0, 0.849], ["Pt", "2a", 0, 0, 0], ["Pt", "4h", 0, 0.2563, 0.5], ["O", "4i", 0.0957, 0, 0.4058], ["O", "4i", 0.4, 0, 0.5568], ["O", "8j", 0.0991, 0.2239, 0.8891]], "relaxed_in": "r²SCAN", "starting_structure": "a calculated one from the Alexandria database"}, "ground_state": {"method": "r²SCAN", "program": "dft", "energy_above_hull_meV_per_atom": 14, "magnetic_order": "ferromagnetic", "kind_of_order_is_decided_in_this_method": false}, "notes_on_the_results": {"notes": ["These values may be far off, even in sign, since it is an insulator whose Pt has 3 of one spin's d orbitals, and 2 of the other's, over 80% full.", "Spin–orbit coupling is added to the collinear state by second variation. In r²SCAN the spin moments within atomic spheres are Pt1 0.22, Pt2 0.22, O2 0.18, O3 0.17 μB.", "The easiest direction comes out as [0.29 0 1]. Spins along b cost 5.16 meV per magnetic atom more, and along [4 0 −3], the hardest, 6.30. The barrier between the first two is K = 14.56 MJ/m³, to within about 0.07 from the k-points and their smearing.", "In meV per magnetic atom, the energy along b less that along [0.29 0 1] is made of +5.16 from spin–orbit coupling in second variation and +0.00 from the dipolar fields of every atom's moment, an anion's too (without a sample's shape). Half the change in each element's spin–orbit energy is Na +0.00, Pt +5.12, O +0.05. That splits what two elements cause together equally between them, and would add up to the first part if second order were exact.", "The anisotropy field 2|K|/M would be 267.5 T and the hardness 31.27, but no field, magnetic hardness or energy product is given as a value where μ₀M is under 0.2 T.", "The remaining notes are on the crystal's structure and ground state.", "The magnetic order is undecided, since the lowest states are too close to rank with confidence.", "In r²SCAN, a gap as narrow as this crystal's is often half the real one, or less."]}, "run_times": {"this_property": ["r²SCAN single point with force-theorem magnetic anisotropy, 2 runs (13 atoms, 216 k-points, spin-polarised): 58 s and 4.2 min (1,728-point k-mesh for the non-self-consistent bands) on 16 vCPUs (Intel Xeon).", "pymatgen, Ewald sums of magnetic dipoles: 1 s on 4 vCPUs (AMD EPYC).", "Together these used 83 vCPU-minutes."]}}